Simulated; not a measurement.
{"film": "amorphous MgSiO₃", "gas": "O₂", "method": "Plane-wave PAW DFT in VASP 6.6.1, at Γ, in fixed periodic cells with one neutral molecule or atom of the gas. The learned potential PET-MAD-S 1.6, with D3, proposed the sites and paths, and chose the optimiser's steps. It knows no spin, so it was shown N₂ in place of O₂. The search can therefore miss places where O₂ takes an electron from the film or reacts with it. Any structure here was then relaxed on r²SCAN+rVV10's own forces, with a cutoff of 400 eV and VASP's standard PAW datasets for most non-metals. Those settings also gave the vibrations, and leave multiple bonds such as N₂'s about 1% too long. Energies are single points at those structures, with more accurate datasets and a cutoff of 600 eV, in r²SCAN+rVV10, rev-vdW-DF2, PBE0-D3(BJ) and r²SCAN. The last lacks long-range dispersion, and any of them may prefer another site or path than the first's. O₂ is held in its triplet. Energies have no zero-point or thermal term, unless they say so.", "cells": "The film is modelled by 5 periodic cells, with no surface, which were chosen from 8 for a low energy and a wide gap. They were quenched from the melt, with springs to keep hot anions from pairing: 5 by the learned potential NEP89, under 1 GPa, at a median of about 9 K/ps. The learned potential PET-MAD-S 1.6 then annealed each briefly and kept whichever of 210 or more local disturbances lowered it, and r²SCAN+rVV10 relaxed it to zero stress. This case tried 5 of them, with their atoms relaxed again in VASP.", "check_against_measurements": "This case has no verdict of its own. r²SCAN+rVV10's medians, with zero-point energy, were compared with measurements by marks that were set beforehand. Plain, melt-quenched amorphous SiO₂ passes, against silica glass. For He, Ne, H₂, O₂, Ar and N₂ the barriers to diffusion are off by 0.11 eV (14%) on average, and the permeabilities, at 200 to 1,000 °C, by a factor of 5. With Kr too, the permeabilities' activation energies are off by 0.16 eV (19%). Ar's barriers are too high, and O₂'s and N₂'s too low. SiO₂ of ordinary density that was built by bond switching is too open: its permeabilities are about 30 times too high, and their activation energies just miss their mark of 25%. A looser set of four barriers to diffusion, whose real films may differ from these cells, is off by 44%, and misses its mark of 35%. He's in amorphous ZrSiO₄ is within 1%, and water's is too low by under 10% in SiO₂ and by about a quarter in porous SiCOH, but H₂'s in hydrogenated carbon is six times too high. Against membranes that probably have pores or defects, with no mark, the activation energies of He and H₂ in SiC:H are six to eight times too high, and in the most methylated SiCOH, He's is about 20% too high and CO₂'s a third of the measured one. So a deposited film may pass a gas far more easily than these cells do.", "known_errors": "These are of the barrier to permeation in r²SCAN+rVV10, with percentages of the values' mean size. A case's cells scatter by 0.42 eV (37%) on average, as a standard deviation, so a median of five is itself rough. In cells of 22 films, nearly all of light elements, eight k-points or single points in a second code (our DFT code) each moved it by under 0.01 eV (under 1%) on average. Relaxing at the final settings moved it by 0.02 eV (1%), mostly through one cell that fell by a fifth. In the learned potential, eight copies of the cell with one molecule lowered it by 0.04 eV (3%) on average, and by up to 0.12 eV, in the 20 that converged. A harder search from another seed gave the same value, to 0.03 eV, in 24 of 28 cells, a lower one in two, a higher one in one, and no path in one. ", "film_alone": {"atoms_in_a_cell": {"Mg": 22, "O": 66, "Si": 22}, "density_g_per_cm3": 2.81, "median_gap_at_Γ_eV": {"r²SCAN+rVV10": 4.24, "rev-vdW-DF2": 3.65, "PBE0-D3(BJ)": 6.2, "r²SCAN": 4.34}}, "definitions": "A cell's path is the lowest that was found on which the gas can go on without end, in any one direction, through the periodic film. A window is a narrow place between two voids, and a top is a maximum of the energy along a path. The barrier to permeation is the highest top's energy minus the free gas's, and is negative where the whole path lies below that. The barrier to diffusion is that top's energy minus the cell's lowest site's, for a gas that has come to equilibrium among the sites. The gas has to stay whole, with no new covalent bond, though it may bind to a metal's ion, and H₂O, NH₃, HF and H₂ to any cation. Nothing here includes pinholes, cracks, grain boundaries, pores wider than a cell or transport after a reaction, any of which can carry far more in a real film. The potential searched the windows, dropping any hop in which the gas reacts, and it alone shows that a path joins up. DFT converged those of its tops that could be the highest, and their rivals, and then relaxed to both sides of the highest. A ring is a loop of the film's bonds at that top. The gas is followed in straight lines from the top to the minima on both sides, and may cross the smallest ring well before or after the top, which counts only if that ring is still whole. A larger ring is also named if one was found around the gas at the top. A top's lowest vibration is taken for the one along the path, and is left out. The gas's vibrations are harmonic, with the film held. One whose force constant is negative or under 0.05 eV/Å² is listed as soft, and is raised to that wherever it's used. The film's strain energy is that of its atoms as they stand, with the gas taken away, minus the relaxed film's. Two of the film's atoms count as bonded up to 0.33 Å beyond their covalent radii's sum, but not a metal to a metal, Si or Ge, nor two cations that only share an edge. A bond is listed as broken or made only if their distance also changes by more than 0.5 Å.", "cells_with_a_value": 5, "doubts": ["Some of these results are doubtful; see the notes after them."], "median_barrier_to_permeation_eV": {"r²SCAN+rVV10": 2.62, "rev-vdW-DF2": 2.76, "PBE0-D3(BJ)": 2.91, "r²SCAN": 2.91}, "methods_with_dispersion_agree_on_that": {"on_the_sign": true, "spread_eV": 0.29, "as_a_percent_of_r²SCAN+rVV10's": 11}, "median_barrier_to_diffusion_eV": {"r²SCAN+rVV10": 2.35, "rev-vdW-DF2": 2.44, "PBE0-D3(BJ)": 2.55, "r²SCAN": 2.35}, "r²SCAN+rVV10's_medians_with_the_gas's_zero-point_energy_eV": {"permeation": 2.67, "diffusion": 2.38}, "rough_permeability": {"about": "By transition-state theory at each cell's highest top alone: (kT/h) × (q_top/q_gas) × exp(−E/kT) × L²/(3V) ÷ RT. E is the barrier to permeation with no zero-point energy, L the path's repeat and V the cell's volume. q_top is the partition function of the gas's vibrations there, less the lowest, and q_gas the free ideal gas's in a unit volume, both from the bottoms of their wells. Every method takes r²SCAN+rVV10's vibrations. For a dilute gas, the flux through a film is this times the difference in pressure, divided by the thickness. It leaves out other paths and tops, tunnelling, the film's own motion and any change in the film on heating. It's therefore uncertain by a power of ten at best, and by many where the barrier is high, the film is cold or the cells differ.", "median_log10_of_mol_per_m_s_Pa": {"25 °C": {"r²SCAN+rVV10": -60.7, "rev-vdW-DF2": -63.2, "PBE0-D3(BJ)": -65.8, "r²SCAN": -65.8}, "200 °C": {"r²SCAN+rVV10": -44.1, "rev-vdW-DF2": -45.6, "PBE0-D3(BJ)": -47.2, "r²SCAN": -47.2}, "400 °C": {"r²SCAN+rVV10": -35.5, "rev-vdW-DF2": -36.6, "PBE0-D3(BJ)": -37.8, "r²SCAN": -37.8}, "900 °C": {"r²SCAN+rVV10": -26.8, "rev-vdW-DF2": -27.5, "PBE0-D3(BJ)": -28.1, "r²SCAN": -28.1}}, "r²SCAN+rVV10's_in_each_cell": {"25 °C": [-63.8, -51.1, -60.7, -67.2, -56.3], "200 °C": [-46.2, -38.1, -44.1, -48.3, -41.3], "400 °C": [-37.2, -31.4, -35.5, -38.7, -33.7], "900 °C": [-28.0, -24.6, -26.8, -28.9, -25.8]}}, "by_cell": {"cell 1": {"search": "The potential tried 70 windows and relaxed 111 hops among 66 sites, in 69,882 force calls. The path repeats after 10.9 Å. DFT was run at 2 of its 6 tops, and at 2 of rival paths.", "highest_top": {"energy_above_the_free_gas_eV": {"r²SCAN+rVV10": 2.77, "rev-vdW-DF2": 2.81, "PBE0-D3(BJ)": 3.15, "r²SCAN": 3.08}, "r²SCAN+rVV10": {"it_is": "a converged saddle", "zero-point_energy_above_the_free_gas's_eV": 0.07, "gas's_wavenumbers_per_cm": [270, 330, 360, 370, 1430], "gas's_bonds_Å": [1.247], "nearest_contacts_Å": "O···Mg 2.14, O···O 2.35, O···O 2.39, O···O 2.40, O···O 2.40, O···Si 2.44", "gas's_Bader_charge": -0.22, "gas's_share_of_its_free_spin": 0.9, "from_its_centre_to_the_untouched_film's_nearest_atom_Å": 1.8, "film's_largest_move_Å": "O 0.66", "film's_strain_energy_eV": 1.12, "film's_bonds_changed": "none", "gas's_atoms_from_its_centre_Å": "O 0.19 -0.59 0.04; O -0.19 0.59 -0.04", "film's_atoms_within_4_Å_of_that_centre": "Mg 0.52 1.22 1.88; O 1.38 0.26 -1.87; O 2.14 0.49 0.90; O -2.05 -1.16 0.43; O -1.23 -0.19 -2.13; Si 2.46 0.02 -0.63; O -0.49 -0.74 2.49; O -1.70 1.21 1.71; Si -2.18 -1.09 -1.17; Si -1.99 -0.36 1.88; Si 0.22 -0.08 -2.91; O 3.03 -1.43 -0.60; Mg 2.57 -0.97 2.34; O 1.55 0.56 3.46; O -3.56 -0.24 -1.43; O -2.26 -2.60 -1.73; O 0.47 -1.59 -3.48; O 3.49 1.19 -1.19; Si -0.09 -2.06 3.35; O 1.12 3.02 2.33"}}, "barrier_to_diffusion_eV": {"r²SCAN+rVV10": 2.87, "rev-vdW-DF2": 2.78, "PBE0-D3(BJ)": 3.08, "r²SCAN": 2.89}, "the_step_across_that_top_in_r²SCAN+rVV10": {"gas's_move_Å": 6.3, "film's_largest_move_Å": 0.4, "smallest_ring_found_that_the_gas_passes_through": "MgSi₄O₅", "top_above_the_minima_on_its_two_sides,_at_the_relaxations'_settings_eV": [2.65, 2.84]}}, "cell 2": {"search": "The potential tried 72 windows and relaxed 50 hops among 54 sites, in 38,120 force calls. The path repeats after 11.2 Å. DFT was run at 2 of its 6 tops, and at 6 of rival paths.", "highest_top": {"energy_above_the_free_gas_eV": {"r²SCAN+rVV10": 2.04, "rev-vdW-DF2": 2.25, "PBE0-D3(BJ)": 2.4, "r²SCAN": 2.31}, "r²SCAN+rVV10": {"it_is": "a converged saddle", "zero-point_energy_above_the_free_gas's_eV": 0.06, "gas's_wavenumbers_per_cm": [220, 260, 330, 360, 1380], "gas's_bonds_Å": [1.256], "nearest_contacts_Å": "O···Mg 2.11, O···Mg 2.23, O···O 2.28, O···O 2.29, O···Mg 2.44, O···O 2.50", "gas's_Bader_charge": -0.34, "gas's_share_of_its_free_spin": 0.84, "from_its_centre_to_the_untouched_film's_nearest_atom_Å": 1.98, "film's_largest_move_Å": "Mg 0.98", "film's_strain_energy_eV": 1.31, "film's_bonds_changed": {"broken": {"Mg–O": 6}, "made": {"Mg–O": 5}}, "gas's_atoms_from_its_centre_Å": "O 0.08 -0.08 -0.62; O -0.08 0.08 0.62", "film's_atoms_within_4_Å_of_that_centre": "Mg -1.73 -0.85 -1.37; O -2.32 0.84 -0.32; O 1.80 -1.57 -0.73; O -1.57 -2.01 0.25; Mg 2.50 0.30 -0.66; O 1.41 2.01 -0.94; Mg -0.94 -1.41 2.04; O 0.80 1.74 1.93; Mg 0.24 2.74 0.51; O 0.78 -2.37 1.73; Si 1.49 -2.72 0.34; O 2.80 -0.10 1.48; O -2.32 0.02 2.35; Si -3.08 0.70 1.09; Si 2.08 1.01 2.45; Si 0.88 2.77 -2.26; O 2.59 -0.14 -2.62; O -1.42 -2.33 -2.57; O -0.72 2.91 -2.28; Mg -2.62 2.21 -1.83; O -2.35 0.52 -3.09"}}, "barrier_to_diffusion_eV": {"r²SCAN+rVV10": 2.35, "rev-vdW-DF2": 2.44, "PBE0-D3(BJ)": 2.55, "r²SCAN": 2.35}, "the_step_across_that_top_in_r²SCAN+rVV10": {"gas's_move_Å": 2.7, "film's_largest_move_Å": 1.1, "smallest_ring_found_that_the_gas_passes_through": "Mg₄Si₂O₆", "top_above_the_minima_on_its_two_sides,_at_the_relaxations'_settings_eV": [0.11, 1.12]}}, "cell 3": {"search": "The potential tried 72 windows and relaxed 97 hops among 56 sites, in 61,190 force calls. The path repeats after 11.2 Å. DFT was run at 5 of its 8 tops, and at 9 of rival paths.", "highest_top": {"energy_above_the_free_gas_eV": {"r²SCAN+rVV10": 2.62, "rev-vdW-DF2": 2.76, "PBE0-D3(BJ)": 2.91, "r²SCAN": 2.91}, "r²SCAN+rVV10": {"it_is": "a converged saddle", "zero-point_energy_above_the_free_gas's_eV": 0.06, "gas's_wavenumbers_per_cm": [150, 220, 310, 400, 1490], "gas's_bonds_Å": [1.237], "nearest_contacts_Å": "O···O 2.25, O···O 2.27, O···O 2.31, O···O 2.38, O···O 2.47, O···Mg 2.50", "gas's_Bader_charge": -0.24, "gas's_share_of_its_free_spin": 0.9, "from_its_centre_to_the_untouched_film's_nearest_atom_Å": 1.97, "film's_largest_move_Å": "O 0.51", "film's_strain_energy_eV": 1.1, "film's_bonds_changed": {"made": {"Mg–O": 1}}, "gas's_atoms_from_its_centre_Å": "O -0.13 0.34 0.50; O 0.13 -0.34 -0.50", "film's_atoms_within_4_Å_of_that_centre": "O 1.30 1.34 -1.50; O -2.39 -0.06 0.21; O -0.88 -2.30 -0.94; O 0.74 -1.97 1.63; Si 1.94 -0.91 1.63; O 1.46 0.53 2.26; O 2.71 -0.36 0.26; Si -2.25 -1.57 -0.42; Si 2.46 0.18 -1.30; O -0.27 2.80 0.39; Si 1.09 2.64 -0.46; Mg 0.55 -2.08 -2.24; Mg -2.41 0.57 2.19; O 2.23 -1.06 -2.27; Mg -0.61 -3.42 0.83; O 2.42 2.60 0.44; O -2.42 -2.61 0.88; O -0.90 1.43 3.30; Si 0.62 0.99 3.62; Mg -3.42 1.42 -0.93"}}, "barrier_to_diffusion_eV": {"r²SCAN+rVV10": 2.33, "rev-vdW-DF2": 2.28, "PBE0-D3(BJ)": 2.43, "r²SCAN": 2.34}, "the_step_across_that_top_in_r²SCAN+rVV10": {"gas's_move_Å": 3.8, "film's_largest_move_Å": 0.5, "smallest_ring_found_that_the_gas_passes_through": "Mg₂Si₄O₆", "top_above_the_minima_on_its_two_sides,_at_the_relaxations'_settings_eV": [1.55, 0.45]}}, "cell 4": {"search": "The potential tried 70 windows and relaxed 114 hops among 68 sites, in 70,598 force calls. The path repeats after 10.8 Å. DFT was run at 1 of its 13 tops, and at 1 of rival paths.", "highest_top": {"energy_above_the_free_gas_eV": {"r²SCAN+rVV10": 2.97, "rev-vdW-DF2": 3.16, "PBE0-D3(BJ)": 3.36, "r²SCAN": 3.24}, "r²SCAN+rVV10": {"it_is": "a converged saddle", "zero-point_energy_above_the_free_gas's_eV": 0.07, "gas's_wavenumbers_per_cm": [240, 270, 430, 480, 1350], "gas's_bonds_Å": [1.265], "nearest_contacts_Å": "O···Mg 1.97, O···Mg 2.04, O···O 2.11, O···O 2.25, O···O 2.44, O···O 2.53", "gas's_Bader_charge": -0.37, "gas's_share_of_its_free_spin": 0.82, "from_its_centre_to_the_untouched_film's_nearest_atom_Å": 1.54, "film's_largest_move_Å": "Mg 0.97", "film's_strain_energy_eV": 1.52, "film's_bonds_changed": {"broken": {"Mg–O": 1}, "made": {"Mg–O": 1}}, "gas's_atoms_from_its_centre_Å": "O -0.61 -0.03 0.18; O 0.61 0.03 -0.18", "film's_atoms_within_4_Å_of_that_centre": "Mg -0.97 -0.78 -1.68; Mg 1.74 0.24 1.42; O -0.34 -2.35 -0.54; O 0.74 -1.44 1.88; O -1.49 1.59 1.21; O 0.67 -0.01 -2.42; O -0.43 2.35 -1.15; O 1.23 2.11 1.23; Si 0.50 -2.61 0.81; Si 0.70 2.86 -0.11; Mg -2.29 2.02 -0.50; O -2.57 0.36 -1.70; Si -1.31 1.36 2.78; Mg 0.58 1.97 -2.83; O 3.53 0.36 0.54; O 2.02 -3.10 0.37; O 1.94 2.94 -1.27; O -0.92 0.06 3.66; Si 1.95 -0.56 -3.19; O -1.35 -2.08 -3.00; O -3.38 -1.03 1.83"}}, "barrier_to_diffusion_eV": {"r²SCAN+rVV10": 2.98, "rev-vdW-DF2": 2.92, "PBE0-D3(BJ)": 3.13, "r²SCAN": 2.96}, "the_step_across_that_top_in_r²SCAN+rVV10": {"gas's_move_Å": 3.3, "film's_largest_move_Å": 1.1, "smallest_ring_found_that_the_gas_passes_through": "Mg₃Si₂O₅", "top_above_the_minima_on_its_two_sides,_at_the_relaxations'_settings_eV": [0.6, 1.1]}}, "cell 5": {"search": "The potential tried 70 windows and relaxed 115 hops among 56 sites, in 58,844 force calls. The path repeats after 11.1 Å. DFT was run at 1 of its 9 tops, and at 12 of rival paths. It found a dip beside the highest, and so searched on beyond that.", "highest_top": {"energy_above_the_free_gas_eV": {"r²SCAN+rVV10": 2.34, "rev-vdW-DF2": 2.61, "PBE0-D3(BJ)": 2.56, "r²SCAN": 2.63}, "r²SCAN+rVV10": {"it_is": "a converged saddle", "zero-point_energy_above_the_free_gas's_eV": 0.06, "gas's_wavenumbers_per_cm": [210, 260, 300, 320, 1540], "gas's_bonds_Å": [1.233], "nearest_contacts_Å": "O···O 2.31, O···Mg 2.36, O···O 2.40, O···O 2.41, O···O 2.47, O···O 2.47", "gas's_Bader_charge": -0.15, "gas's_share_of_its_free_spin": 0.94, "from_its_centre_to_the_untouched_film's_nearest_atom_Å": 2.0, "film's_largest_move_Å": "Mg 1.60", "film's_strain_energy_eV": 1.21, "part_of_that_which_stays_once_the_film_is_relaxed_without_the_gas_eV": 0.17, "film's_bonds_changed": {"broken": {"Mg–O": 2}, "made": {"Mg–O": 1}}, "gas's_atoms_from_its_centre_Å": "O 0.56 0.22 0.15; O -0.56 -0.22 -0.15", "film's_atoms_within_4_Å_of_that_centre": "O 1.55 -1.60 -0.88; Mg -1.43 1.85 0.59; O -0.50 1.08 2.21; O 0.74 0.36 -2.38; O -0.03 2.44 -0.76; O -0.41 -2.51 0.58; O -2.57 0.94 -0.76; O 1.54 -0.90 2.24; Si 0.14 -0.24 2.87; Si 0.20 1.84 -2.25; Mg 0.20 -1.49 -2.53; Si 0.85 -2.98 -0.29; O 2.92 1.18 1.00; Si -1.51 -2.47 1.74; Si 2.96 -0.19 1.74; O -0.78 -1.62 2.95; Si 3.18 -1.42 -0.88; O -2.91 -1.77 1.33; Mg -3.64 -0.18 0.56; O 0.19 -3.41 -1.71; O -1.64 -1.12 -3.35; O -1.09 1.96 -3.19; O -3.21 1.28 1.86; O 3.59 -0.08 -1.62; O 3.64 -1.33 0.74; Mg 1.07 3.82 -0.05"}}, "barrier_to_diffusion_eV": {"r²SCAN+rVV10": 2.24, "rev-vdW-DF2": 2.31, "PBE0-D3(BJ)": 2.25, "r²SCAN": 2.23}, "the_step_across_that_top_in_r²SCAN+rVV10": {"gas's_move_Å": 1.4, "film's_largest_move_Å": 0.3, "smallest_ring_found_that_the_gas_passes_through": "Mg₂Si₄O₆", "top_above_the_minima_on_its_two_sides,_at_the_relaxations'_settings_eV": [0.45, 0.0]}}}, "notes_on_the_results": {"doubts": ["The search in cell 1 stopped at its limit, so a lower path is more likely to have been missed there.", "At cell 2's highest top, the film has settled 0.09 eV below its first form, even with the gas taken out, so that energy counts from the settled film.", "At cell 2's highest top, the gas has taken 0.3 of an electron, so it's partly an ion, which semilocal functionals tend to favour.", "In cell 3, r²SCAN+rVV10 failed at 2 of the proposed tops, which the path then had to avoid, so it may be too high.", "At cell 4's highest top, the gas has taken 0.4 of an electron, so it's partly an ion, which semilocal functionals tend to favour.", "The search in cell 4 stopped at its limit, so a lower path is more likely to have been missed there.", "The search in cell 5 stopped at its limit, so a lower path is more likely to have been missed there."]}, "run_times": ["r²SCAN+rVV10 relaxation and vibrations of the free gas, in VASP (2 atoms): 442 s on 16 vCPUs (AMD EPYC).", "single points in r²SCAN+rVV10, then rev-vdW-DF2, then r²SCAN, then PBE0-D3(BJ), in VASP, 17 runs (2 to 112 atoms): 340 to 3,160 s each on 16 vCPUs (AMD EPYC, Intel Xeon).", "r²SCAN+rVV10 relaxation of the film alone, in VASP, 12 runs (110 atoms): 108 to 990 s each on 16 vCPUs (AMD EPYC, Intel Xeon).", "the search for sites and paths with the learned potential PET-MAD-S 1.6, 5 runs (112 atoms): 4,661 to 11,404 s each on 16 vCPUs (AMD EPYC, Intel Xeon).", "r²SCAN+rVV10 relaxation of the gas at a site, in VASP, 10 runs (112 atoms): 349 to 1,327 s each on 16 vCPUs (AMD EPYC, Intel Xeon).", "r²SCAN+rVV10 search for the saddle at a top, in VASP, 44 runs (112 atoms): 567 to 8,729 s each on 16 vCPUs (AMD EPYC, Intel Xeon).", "r²SCAN+rVV10 relaxations from both sides of the highest top, in VASP, 9 runs (112 atoms): 1,217 to 3,845 s each on 16 vCPUs (AMD EPYC, Intel Xeon).", "single points in r²SCAN+rVV10, in VASP, 10 runs (110 atoms): 207 to 347 s each on 16 vCPUs (AMD EPYC, Intel Xeon).", "r²SCAN+rVV10 vibrations of the gas in the held film, in VASP, 10 runs (112 atoms): 845 to 1,989 s each on 16 vCPUs (AMD EPYC)."]}